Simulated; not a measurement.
{"formula": "NiCr(PO4)2", "space_group": "P2_1/m", "property": "relaxed structure and formation energy", "method": {"name": "r²SCAN+U (U = 2.4 eV on Ni and 1 eV on Cr)", "program": "dft", "known_error": "On oxides and halides with a U in our tests, it missed measured formation enthalpies by 0.03 eV per atom and volumes by 1% on average. Its competing phases and elements may have used any of our builds. Put on one zero, their energies agreed within 0.13 meV per atom in nine of ten, but about one magnetic run in fifty ended in another state."}, "notes": ["A learned potential took the relaxation's first steps, and DFT finished it. No distortion of lower symmetry was looked for, except any that an order of spins or orbitals brings, so the crystal may be unstable against one.", "The hull is built from a list of measured and predicted phases of these elements, in the same method. Most of those were relaxed by a learned potential and then loosely by DFT, which in a few left the potential's cell as it was.", "The energies of the metals with a U, and of O₂, F₂ and Cl₂, each have a shift that is fitted to measured formation enthalpies.", "A label such as P1 counts that element's sites, in the structure's order.", "The formation energy is relative to Ni's fitted energy, Cr's fitted energy, black P (measured enthalpies usually start from red P or else from white P, which lies higher) and O₂'s fitted energy.", "Its gap is called direct or indirect in the zone of the magnetic cell, which is twice as large as the crystal's primitive cell and folds its bands.", "In our tests on oxides, the gap in r²SCAN with a U missed measured ones by 0.5 eV on average, and was about as often too wide as too narrow.", "r²SCAN+U can choose the wrong magnetic order, or give one to a crystal that really has none."], "caution": "Some of these results are doubtful; see the notes after them.", "values": {"formation_energy_eV_per_atom": -2.131, "energy_above_hull_meV_per_atom": 66, "band_gap_eV": 0.38, "gap_is_direct": true, "least_direct_gap_eV": 0.38, "density_g_per_cm3": 3.79, "volume_Å3_per_atom": 10.96, "magnetic_order": "antiferromagnetic", "kind_of_order_is_decided_in_this_method": true, "net_moment_μB_per_formula_unit": 0.0, "dimensions_of_bonding": 3, "is_polar": false, "nearest_neighbours_Å": {"P–O": 1.49, "Cr–O": 1.83, "Ni–O": 1.95}, "neighbours": {"Ni": "6 O at 1.95 to 2.15 Å [NiO₆ octahedron, uneven bonds, angles 68 to 107°]", "Cr": "6 O at 1.83 to 2.00 Å [CrO₆ octahedron, angles 73 to 109°]", "P1 and P2": "4 O at 1.49 to 1.58 Å", "O1 and O3": "1 P at 1.53 to 1.56 Å and 1 Cr at 1.83 to 1.85 Å (P–O–Cr 138 to 147°)", "O2 and O4": "1 P at 1.49 Å and 1 Ni at 1.95 to 1.99 Å (P–O–Ni 128 to 142°)", "O5 and O6": "1 P at 1.56 to 1.58 Å, 1 Cr at 1.97 to 2.00 Å and 1 Ni at 2.08 to 2.15 Å"}, "shortest_distances_of_other_pairs_Å": {"Ni–Cr": 3.68}, "lowest_mixture_of_other_formulas": [{"formula": "CrPO4", "space_group": "Imma", "share_of_atoms": 0.5, "formation_energy_eV_per_atom": -2.47, "structure_is_from": "the Materials Project"}, {"formula": "Ni2P2O7", "space_group": "P2_1/c", "share_of_atoms": 0.458, "formation_energy_eV_per_atom": -2.1, "structure_is_from": "the Materials Project"}, {"formula": "O2", "share_of_atoms": 0.042}], "energy_above_that_mixture_meV_per_atom": 66}, "structure": {"cell": {"a": 4.744, "b": 5.689, "c": 9.75, "beta": 88.8}, "sites": [["Ni", "2e", 0.0478, 0.25, 0.2319], ["Cr", "2e", 0.4679, 0.25, 0.7288], ["P", "2e", 0.5843, 0.25, 0.4077], ["P", "2e", 0.8814, 0.25, 0.906], ["O", "2e", 0.1949, 0.25, 0.8676], ["O", "2e", 0.2706, 0.25, 0.3975], ["O", "2e", 0.6563, 0.25, 0.5626], ["O", "2e", 0.8383, 0.25, 0.0573], ["O", "4f", 0.2764, 0.5448, 0.1693], ["O", "4f", 0.2657, 0.5374, 0.6643]], "relaxed_in": "r²SCAN+U (U = 2.4 eV on Ni and 1 eV on Cr)", "before_relaxation": {"source": "a calculated one from the Materials Project", "space_group": "P2_1/m", "cell": {"a": 4.794, "b": 5.808, "c": 9.961, "beta": 91.02}, "sites": [["Ni", "2e", 0.0593, 0.25, 0.2231], ["Cr", "2e", 0.4676, 0.25, 0.7236], ["P", "2e", 0.5845, 0.25, 0.4071], ["P", "2e", 0.9059, 0.25, 0.9024], ["O", "2e", 0.218, 0.25, 0.8756], ["O", "2e", 0.2691, 0.25, 0.3932], ["O", "2e", 0.6765, 0.25, 0.5555], ["O", "2e", 0.8504, 0.25, 0.0508], ["O", "4f", 0.2551, 0.5484, 0.1734], ["O", "4f", 0.2794, 0.5397, 0.6672]]}}, "notes_on_the_results": {"notes": ["Through its 6 O, Ni shares an edge with 1 P, and corners with 4 Cr and 4 P. Through its 6 O, Cr shares an edge with 1 P, and corners with 4 Ni and 4 P. Through its 4 O, P1 shares an edge with 1 Ni, and corners with 1 Ni and 3 Cr. Through its 4 O, P2 shares an edge with 1 Cr, and corners with 3 Ni and 1 Cr.", "No other structure of this formula was found to lie lower.", "In its magnetic order, a distortion shifts atoms by up to 0.04 Å, which is averaged out in the structure that is given. Before that averaging, Cr has 6 O at 1.83 to 2.01 Å.", "Occupations of the d shells' natural orbitals, out of 1 for each spin, with U = 1 eV on Cr and 2.4 eV on Ni: Ni, majority 1.00 × 3, 0.99, 0.98 and minority 1.00 × 2, 0.99, 0.14, 0.11; Cr, majority 0.98, 0.97, 0.49, 0.36, 0.34 and minority 0.28, 0.27, 0.18, 0.14, 0.11.", "The electrons with a U may settle in several states, and this is the lowest that a search found in this cell."]}, "run_times": {"relaxation_and_ground_state": ["The learned potential PET-OMat, first guess at the structure, which DFT may not use (24 atoms): 9 s on 4 vCPUs (AMD EPYC).", "r²SCAN+U single point, 6 runs (24 atoms, 36 k-points, spin-polarised): 26 to 48 s each on 4 vCPUs (AMD EPYC), summing to 3.5 min.", "r²SCAN+U single point, 58 runs: from 8 s (48 atoms, 12 k-points, spin-polarised, light settings) to 67 s (48 atoms, 72 k-points, spin-polarised) on 16 vCPUs (AMD EPYC), summing to 22 min.", "r²SCAN+U search for the lowest filling of the orbitals, 2 runs (24 atoms, 12 k-points, spin-polarised, light settings): 98 s to 8.8 min each on 4 vCPUs (AMD EPYC).", "r²SCAN+U search for the lowest filling of the orbitals (48 atoms, 6 k-points, spin-polarised, light settings): 23 s on 16 vCPUs (AMD EPYC).", "r²SCAN+U relaxation, 6 runs (spin-polarised): from 23 s (24 atoms, 72 k-points, 2 steps) to 1.8 min (48 atoms, 40 k-points, 8 steps) on 16 vCPUs (AMD EPYC), summing to 5.6 min.", "r²SCAN+U single point with band energies, 2 runs (48 atoms, 72 k-points, spin-polarised): 68 s (bands at 7 k-points) and 1.9 min (bands at 142 k-points) on 16 vCPUs (AMD EPYC).", "Together these used 9.2 vCPU-hours."]}}